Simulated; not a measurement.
{"formula": "Ag2MnTi2S6", "space_group": "P-31m", "property": "infrared spectrum", "method": {"name": "r²SCAN+U (U = 1.7 eV on Mn and 1.4 eV on Ti), from the harmonic vibrations at Γ and the Born charges, with those charges from Berry phases, and with the electronic permittivity in PBEsol+U (U = 3.9 eV on Mn)", "program": "dft", "known_error": "In our tests of r²SCAN on 200 measured infrared and Raman lines of 41 crystals, half of the frequencies were within 1.6% and nine in ten within 7%, soft ones worst, but no intensity was compared with a measurement; none of those tests was on a magnet or was in r²SCAN+U."}, "notes": ["By symmetry, the optical modes are 2A1g + 5Eg, seen in Raman spectra alone; 4A2u + 5Eu, seen in infrared spectra alone; and A1u + 3A2g, seen in neither.", "Only a few kinds of bond are examined in naming a mode's motion, so it may also stretch others.", "The magnetic order has less symmetry than the atoms, and the modes are averaged over its domains, so any splitting that it causes is left out.", "The lines are at their harmonic, transverse frequencies. Stability away from Γ wasn't calculated. Intensities are areas, averaged over directions and for a mole of the formula as it's written. A relative one has the largest as 100, and is null where symmetry forbids the line. Brackets give the direction of the field that is absorbed. Only the main shares of the kinetic energy are given.", "The remaining notes are on the crystal's structure and ground state.", "r²SCAN can choose the wrong magnetic order, or give one to a crystal that really has none."], "caution": "The crystal's structure or ground state is in some doubt; see the notes after the results.", "values": {"infrared_active_lines": 9, "strongest_line_cm-1": 159, "its_intensity_km_per_mol": 6581, "total_intensity_km_per_mol": 10673, "highest_polar_longitudinal_frequency_cm-1": 352, "lines": [{"frequency_cm-1": 38, "symmetry": "Eg", "relative_intensity": null, "raman_active": true, "kinetic_energy": "Ag 97%"}, {"frequency_cm-1": 40, "symmetry": "Eu (⊥ c)", "relative_intensity": 0, "raman_active": false, "kinetic_energy": "Ag 60%, Ti 20%, S 16%"}, {"frequency_cm-1": 61, "symmetry": "A2g", "relative_intensity": null, "raman_active": false, "kinetic_energy": "Ti 97%", "motion": "stretches Ti–S"}, {"frequency_cm-1": 79, "symmetry": "A2g", "relative_intensity": null, "raman_active": false, "kinetic_energy": "Ag 97%"}, {"frequency_cm-1": 83, "symmetry": "A2u (∥ c)", "relative_intensity": 0, "raman_active": false, "kinetic_energy": "Mn 50%, S 25%, Ti 23%"}, {"frequency_cm-1": 114, "symmetry": "A2u (∥ c)", "relative_intensity": 1, "raman_active": false, "kinetic_energy": "Ag 56%, Mn 22%, S 18%"}, {"frequency_cm-1": 135, "symmetry": "Eu (⊥ c)", "relative_intensity": 39, "raman_active": false, "kinetic_energy": "Ti 42%, Mn 31%, S 25%"}, {"frequency_cm-1": 159, "symmetry": "Eu (⊥ c)", "relative_intensity": 100, "raman_active": false, "kinetic_energy": "S 48%, Mn 41%", "motion": "stretches Ti–S and Mn–S"}, {"frequency_cm-1": 177, "symmetry": "Eg", "relative_intensity": null, "raman_active": true, "kinetic_energy": "Ti 60%, S 37%"}, {"frequency_cm-1": 203, "symmetry": "Eg", "relative_intensity": null, "raman_active": true, "kinetic_energy": "S 95%", "motion": "stretches Mn–S"}, {"frequency_cm-1": 237, "symmetry": "A2u (∥ c)", "relative_intensity": 0, "raman_active": false, "kinetic_energy": "S 83%", "motion": "stretches Mn–S"}, {"frequency_cm-1": 240, "symmetry": "Eu (⊥ c)", "relative_intensity": 3, "raman_active": false, "kinetic_energy": "S 86%", "motion": "stretches Ti–S"}, {"frequency_cm-1": 246, "symmetry": "Eg", "relative_intensity": null, "raman_active": true, "kinetic_energy": "S 99%", "motion": "stretches Ti–S"}, {"frequency_cm-1": 254, "symmetry": "A1g", "relative_intensity": null, "raman_active": true, "kinetic_energy": "S 100%", "motion": "stretches Mn–S"}, {"frequency_cm-1": 265, "symmetry": "A2g", "relative_intensity": null, "raman_active": false, "kinetic_energy": "S 94%", "motion": "stretches Ti–S"}, {"frequency_cm-1": 265, "symmetry": "Eu (⊥ c)", "relative_intensity": 1, "raman_active": false, "kinetic_energy": "S 90%", "motion": "stretches Mn–S"}, {"frequency_cm-1": 286, "symmetry": "Eg", "relative_intensity": null, "raman_active": true, "kinetic_energy": "S 67%, Ti 33%", "motion": "stretches Ti–S"}, {"frequency_cm-1": 310, "symmetry": "A1g", "relative_intensity": null, "raman_active": true, "kinetic_energy": "S 100%"}, {"frequency_cm-1": 325, "symmetry": "A2u (∥ c)", "relative_intensity": 16, "raman_active": false, "kinetic_energy": "Ti 55%, S 40%", "motion": "stretches Ti–S"}, {"frequency_cm-1": 327, "symmetry": "A1u", "relative_intensity": null, "raman_active": false, "kinetic_energy": "S 100%", "motion": "stretches Ti–S"}]}, "structure": {"cell": {"a": 6.156, "c": 6.41}, "sites": [["Ag", "2c", "1/3", "2/3", 0], ["Mn", "1b", 0, 0, 0.5], ["Ti", "2d", "1/3", "2/3", 0.5], ["S", "6k", 0.3399, 0, 0.2846]], "relaxed_in": "r²SCAN", "starting_structure": "a calculated one from the Alexandria database"}, "ground_state": {"method": "r²SCAN", "program": "dft", "energy_above_hull_meV_per_atom": 30, "magnetic_order": "antiferromagnetic"}, "notes_on_the_results": {"notes": ["In r²SCAN the gap is under 0.3 eV, so the crystal was relaxed again in r²SCAN+U, with a U of 1.7 eV on Mn and 1.4 eV on Ti. These results are for that crystal, and the structure that is given is the one from which it began. The new cell is 2.3% larger, and its gap on the k-mesh is 0.74 eV. HSE06 gave no electronic permittivity. The response to a field didn't converge with the k-points of our usual mesh, and no finer one was run. So PBEsol stood in for HSE06, with a U of 3.9 eV on Mn. In our tests PBEsol+U's value was 8 to 34% above HSE06's in seven magnets, and 81% in one with a narrow gap, so it doesn't compare well with another crystal's in HSE06.", "The Born charges, as means over directions and each element's atoms, are 1.40 for Ag, 2.26 for Mn, 6.06 for Ti and −2.86 for S. A line's dipole needn't follow from the mean Born charges, since their principal values run from 0.79 to 2.99 for Mn, from 3.53 to 7.32 for Ti and from −4.62 to −1.67 for S.", "The remaining notes are on the crystal's structure and ground state.", "The crystal's relaxation moved far from the starting structure.", "The crystal's relaxation began in space group C2/m with 11 atoms in the primitive cell, and ended within 0.03 Å of the higher symmetry of space group P-31m.", "Calculated moments can open a gap as narrow as this crystal's in one that is really a metal, as r²SCAN's do in TaSe₂, though a real gap may also be wider."]}, "run_times": {"this_property": ["r²SCAN+U single point (22 atoms, 24 k-points, spin-polarised): 30 s on 4 vCPUs (Intel Xeon).", "r²SCAN+U single point, 2 runs (22 atoms, spin-polarised): 42 s (144 k-points) and 50 s (96 k-points) on 16 vCPUs (Intel Xeon).", "r²SCAN+U relaxation (22 atoms, 45 k-points, spin-polarised, 5 steps): 20 s on 16 vCPUs (AMD EPYC).", "r²SCAN+U single point with band energies, 2 runs (22 atoms, 96 k-points, spin-polarised): 46 s (bands at 104 k-points) and 60 s (bands at 40 k-points) on 16 vCPUs.", "r²SCAN+U finite-difference Γ-point phonons with their ground state (22 atoms, 72 k-points, spin-polarised): 23 min on 16 vCPUs (Intel Xeon).", "r²SCAN+U single point with Berry-phase polarisation, 19 runs (22 atoms, 150 k-points, spin-polarised): 59 s to 3.9 min each on 16 vCPUs, summing to 43 min.", "HSE06 single point (22 atoms, 24 k-points, spin-polarised): 81 s on 16 vCPUs (Intel Xeon).", "HSE06 DFPT permittivity and Born charges with their ground state (22 atoms, 24 k-points, spin-polarised): 71 min on 32 vCPUs (Intel Xeon).", "PBEsol+U single point, 2 runs (22 atoms, 24 k-points, spin-polarised): 25 s each on 4 vCPUs (Intel Xeon).", "PBEsol+U single point (22 atoms, 96 k-points, spin-polarised): 24 s on 16 vCPUs (Intel Xeon).", "PBEsol+U search for the lowest filling of the orbitals (22 atoms, 9 k-points, spin-polarised, light settings): 16 s on 4 vCPUs (Intel Xeon).", "PBEsol+U single point with band energies, 3 runs (22 atoms, 96 k-points, spin-polarised): from 33 s (bands at 10 k-points) to 83 s (bands at 104 k-points) on 16 vCPUs (Intel Xeon), summing to 2.9 min.", "PBEsol+U DFPT permittivity and Born charges with their ground state (22 atoms, 96 k-points, 490-point k-mesh for the density and further k-points of its own for the field's response, spin-polarised): 14 min on 32 vCPUs (Intel Xeon).", "Together these used 65 vCPU-hours."]}}